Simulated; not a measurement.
{"formula": "Ni2Si", "space_group": "Cmcm", "property": "electric field gradients and quadrupole couplings", "method": {"name": "r²SCAN", "program": "our DFT code", "known_error": "In our tests on 74 crystals, 83 quadrupole couplings of various elements lay typically 10% from the measured ones, and within 25% four times in five, though small ones can be far off."}, "notes": ["The gradients are for atoms at rest. Vzz is the tensor's principal value of largest size. A coupling is the size of eQVzz/h, for the isotope's tabulated quadrupole moment Q (Stone, IAEA, INDC(NDS)-0833, 2021). A site's number counts its element's sites in the structure's order."], "caution": "Some of these results are doubtful; see the notes after them.", "values": {"sites": {"Ni1": {"Vzz_1e21_V_per_m2": 4.99, "asymmetry": 0.53, "Vzz_axis": "along a", "isotope": "61Ni", "quadrupole_coupling_size_MHz": 19.5, "highest_NQR_line_MHz": 10.2}, "Ni2": {"Vzz_1e21_V_per_m2": 2.15, "asymmetry": 0.9, "Vzz_axis": "along b", "isotope": "61Ni", "quadrupole_coupling_size_MHz": 8.4, "highest_NQR_line_MHz": 4.74}, "Si": {"Vzz_1e21_V_per_m2": -1.4, "asymmetry": 0.23}}}, "structure": {"cell": {"a": 3.327, "b": 10.678, "c": 3.587}, "sites": [["Ni", "4c", 0, 0.0744, 0.25], ["Ni", "4c", 0, 0.7544, 0.25], ["Si", "4c", 0, 0.4008, 0.25]], "relaxed_in": "r²SCAN", "starting_structure": "a calculated one from the Alexandria database"}, "ground_state": {"method": "r²SCAN", "program": "our DFT code", "energy_above_hull_meV_per_atom": 91, "magnetic_order": "none"}, "notes_on_the_results": {"notes": ["By Löwdin's projections, Ni1's d orbitals hold 8.91 electrons, and dxy + dx²−y² − (dxz + dyz)/2 − dz² is +0.05, with z along the axis of Vzz; Ni2's d orbitals hold 8.90 electrons, and dxy + dx²−y² − (dxz + dyz)/2 − dz² is +0.02, with z along the axis of Vzz. These counts move charge from anions to cations, so they compare only between sites with like neighbours, and to about 0.03 electron. A positive imbalance makes Vzz more positive, but uneven p orbitals, which aren't counted, often outweigh it.", "The gradient at Ni1 and Ni2 is less sure than the known error says. In our repeats of gradients over 0.3 × 10²¹ V/m² that passed our other checks, our DFT code's and VASP's sizes differed by over a quarter at 17 of 48 sites of Ni and 12 of 44 of Ir, against 4% of all others.", "At Si, a coarser mesh of k-points may change the gradient by up to a quarter, or by 0.04 × 10²¹ V/m² where it is small.", "Where the asymmetry is near 1, Vzz's sign and axis say little.", "The remaining notes are on the crystal's structure and ground state.", "The crystal lies 91 meV per atom above another structure of this formula, a measured one (COD 2310985) in space group Pnma."]}, "run_times": {"this_property": ["Our DFT code, r²SCAN single point with electric field gradients (6 atoms, 6,480 k-points): 14 s on 16 vCPUs (AMD EPYC).", "Our DFT code, r²SCAN single point with electric field gradients (6 atoms, 2,880 k-points): 28 s on 4 vCPUs (AMD EPYC).", "Our DFT code, r²SCAN single point (6 atoms, 1,350 k-points): 19 s on 4 vCPUs (AMD EPYC).", "Together these used 6.9 vCPU-minutes."]}}